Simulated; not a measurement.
{"formula": "Ag5BiO4", "space_group": "P2_1/c", "property": "band gap under pressure", "method": {"name": "r²SCAN, from cells of slightly less and more volume with the shape and atoms relaxed, at 0 K", "program": "dft", "known_error": "In our tests of r²SCAN on nine mostly stiff crystals without moments, the gap's dE/d ln V was on average 1.0 eV from the measured one and its dE/dP 7 meV per GPa, though a soft crystal's error per GPa can be many times that."}, "notes": ["The slopes leave out spin–orbit coupling, which can change them.", "The remaining notes are on the crystal's structure and ground state.", "r²SCAN puts Cu's and Ag's filled d levels too high, so such a compound's gap is typically 0.8 to 1.5 eV too narrow, and can close."], "caution": "Some of these results are doubtful; see the notes after them.", "values": {"gap_slope_with_pressure_meV_per_GPa": null, "gap_slope_with_log_volume_eV": null, "least_direct_gap_slope_with_log_volume_eV": null, "hydrostatic_bulk_modulus_GPa": 53.8}, "structure": {"cell": {"a": 5.902, "b": 8.885, "c": 13.746, "beta": 113.9}, "sites": [["Ag", "2a", 0, 0, 0], ["Ag", "2d", 0.5, 0, 0.5], ["Ag", "4e", 0.1121, 0.1409, 0.6472], ["Ag", "4e", 0.1156, 0.2305, 0.3751], ["Ag", "4e", 0.209, 0.5085, 0.7451], ["Ag", "4e", 0.3743, 0.7278, 0.1224], ["Bi", "4e", 0.4161, 0.6202, 0.3769], ["O", "4e", 0.0535, 0.6339, 0.3795], ["O", "4e", 0.1952, 0.593, 0.1943], ["O", "4e", 0.4314, 0.1377, 0.9422], ["O", "4e", 0.4667, 0.6379, 0.8704]], "relaxed_in": "r²SCAN", "starting_structure": "a measured one from the Crystallography Open Database"}, "ground_state": {"method": "r²SCAN", "program": "dft", "energy_above_hull_meV_per_atom": 0, "band_gap_eV": 1.81, "band_gap_with_spin_orbit_eV": 1.76, "magnetic_order": "none"}, "notes_on_the_results": {"notes": ["With 2% less and more volume (steps of 0.02 in ln V), and the shape and atoms relaxed, the pressure changes by +1.06 and −1.09 GPa, which is a bulk modulus of 53.8 GPa. Each 1% of volume changes a by 0.23%, b by −0.21% and c by 0.94%, and the angles too.", "The r²SCAN gap changes by −23 meV when squeezed and by +5 meV when stretched. Those make no single slope. The squeezed side alone gives a dE/d ln V of 1.17 eV and the stretched side 0.25, and neither counts as a result.", "The least direct gap changes by −8 meV when squeezed and by −11 meV when stretched. Those make no single slope. The squeezed side alone gives a dE/d ln V of 0.42 eV and the stretched side −0.53, and neither counts as a result."]}, "run_times": {"this_property": ["r²SCAN relaxation in a fixed cell, 9 runs (40 atoms, 60 k-points): from 45 s (3 steps) to 82 s (4 steps) on 16 vCPUs (AMD EPYC), summing to 10 min.", "r²SCAN single point with band energies, 3 runs (40 atoms, 16 k-points): from 25 s to 33 s (both of those: bands at 40 k-points) on 16 vCPUs (AMD EPYC), summing to 87 s.", "Together these used 3.0 vCPU-hours."]}}